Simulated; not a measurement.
{"formula": "Cs2AgCl3", "space_group": "Pnma", "property": "orbital make-up of the electronic states", "method": {"name": "r²SCAN+rVV10, with Löwdin's projections of the states", "program": "our DFT code", "known_error": "In our tests on 61 crystals, our DFT code and VASP agreed within 0.05 eV on a centre and 1 point on a share nine times in ten, but another choice of orbitals often changes a share by 10 to 60% of itself, and typically moves a centre by 0.1 eV, or by 0.3 for an early metal's d and 0.7 for a metal's p."}, "notes": ["Our DFT code projects the states on free atoms' orbitals, made orthogonal by Löwdin's method, and our own script averages over energy, so counts and shares are approximate.", "A shell's centre is the mean energy of the middle 80% of its filled states, over all its element's atoms, and its marks are the means around their 10% and 90% points. Its count includes its share of the bonds, so a formally empty shell has one too.", "Energies are from the valence-band top, and states are counted down to −12 eV, or −17 for Cs 5p and Cl 3p. A shell may have gaps between its marks, so its centre is a mean and needn't be a level. Weight in a distant band can pull a mark far out, and the centre too.", "The shares of the highest filled and the lowest empty state are means over any states that are degenerate with them. Those within 0.3 eV can differ, since a flatter band nearby can outweigh that state.", "The empty d shell of Cs isn't projected on, so the other atoms' shares take in part of that weight.", "These states are calculated without spin–orbit coupling, which would split Cs 5p.", "The remaining notes are on the crystal's structure and ground state.", "r²SCAN+rVV10 puts Cu's and Ag's filled d levels too high, so such a compound's gap is typically 1 to 2 eV too narrow, and can close."], "caution": "Some of these results are doubtful; see the notes after them.", "structure": {"cell": {"a": 13.087, "b": 4.513, "c": 13.685}, "sites": [["Cs", "4c", 0.0127, 0.25, 0.173], ["Cs", "4c", 0.1732, 0.25, 0.5188], ["Ag", "4c", 0.2544, 0.25, 0.8005], ["Cl", "4c", 0.137, 0.25, 0.951], ["Cl", "4c", 0.2765, 0.25, 0.2106], ["Cl", "4c", 0.4421, 0.25, 0.8595]], "relaxed_in": "r²SCAN+rVV10", "starting_structure": "a measured one from the Crystallography Open Database"}, "values": {"filled_shells": {"Cs 5p": {"electrons_per_atom": 6.0, "centre_eV": -6.72, "lower_mark_eV": -6.9, "upper_mark_eV": -6.3}, "Ag 4d": {"electrons_per_atom": 9.9, "centre_eV": -1.64, "lower_mark_eV": -3.0, "upper_mark_eV": -0.2}, "Cl 3p": {"electrons_per_atom": 5.7, "centre_eV": -1.71, "lower_mark_eV": -3.1, "upper_mark_eV": -0.4}}, "shares_within_0.3_eV_of_the_valence_band_top_percent": {"Cl 3p": 51, "Ag 4d": 46, "the rest": 2}, "shares_within_0.3_eV_of_the_conduction_band_bottom_percent": {"Cl 3p": 8, "the rest": 92}, "shares_of_the_highest_filled_state_percent": {"Cl 3p": 55, "Ag 4d": 43, "the rest": 2}, "shares_of_the_lowest_empty_state_percent": {"Cl 3p": 6, "the rest": 94}}, "ground_state": {"method": "r²SCAN+rVV10", "program": "our DFT code", "energy_above_hull_meV_per_atom": 6, "magnetic_order": "none"}, "notes_on_the_results": {"notes": ["The highest energy at which Cs 5p holds most of the states is −6.50 eV, and the next band begins 3.05 eV above that.", "The rest of the states lies in shells that aren't named, such as most elements' outer s, or in no orbital, as between the atoms. At the conduction-band bottom it is so large that the named shells are a poor description. Most metals' empty p shells aren't projected on, so their neighbours' counts and shares take in part of that weight."]}, "run_times": {"this_property": ["Our DFT code, r²SCAN+rVV10 single point with density of states (24 atoms, 54 k-points, 240-point k-mesh for the density of states): 74 s on 16 vCPUs (AMD EPYC)."]}}